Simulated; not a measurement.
{"title": "H* + H* → H₂(g), at neighbouring atoms of two dimers in one row (Si–H and Si–H) on H-covered Si(001)-2×1, with one As atom just under the site", "sort": "recombinative desorption", "process": "epitaxy on Si from the vapour, or its doping, pretreatment or contamination", "equation": "H* + H* → H₂(g)", "surface": "H-covered Si(001)-2×1, with one As atom just under the site: rows of dimers, eight to a cell. Each dangling bond bears H. The site is neighbouring atoms of two dimers in one row (Si and Si), which each bear H. In the equation, * marks a group on the surface.", "series": [{"series": "recombinative desorption, as a guest atom changes (reaction: H* + H* → H₂(g); crystal: Si; face: (001)-2×1; cover of the other sites: H; at neighbouring atoms of two dimers in one row (Si–H and Si–H))", "what_changes": "a guest atom", "here": "with one As atom just under the site"}, {"series": "recombinative desorption, as the site changes (reaction: H* + H* → H₂(g); crystal: Si; face: (001)-2×1; cover of the other sites: H; a guest atom: with one As atom just under the site)", "what_changes": "the site", "here": "at neighbouring atoms of two dimers in one row (Si–H and Si–H)"}, {"series": "recombinative desorption, as the cover of the other sites changes (reaction: H* + H* → H₂(g); crystal: Si; face: (001)-2×1; a guest atom: with one As atom just under the site; at neighbouring atoms of two dimers in one row (Si–H and Si–H))", "what_changes": "the cover of the other sites", "here": "H"}, {"series": "recombinative desorption, as the reaction changes (crystal: Si; face: (001)-2×1; cover of the other sites: H; site: neighbouring atoms of two dimers in one row; a guest atom: with one As atom just under the site)", "what_changes": "the reaction", "here": "H* + H* → H₂(g), at neighbouring atoms of two dimers in one row (Si–H and Si–H)"}], "method": {"slab": "The slab has 7 atomic layers, and was built at the bulk's r²SCAN+rVV10 lattice constants. Its lowest two layers are held, as is the underside's ending of H. The top's reconstruction and cover were chosen, and weren't tested against others. For this record DFT relaxed all but the 64 held atoms of the slab's 160 (Si₁₁₁AsH₄₈), in a periodic cell of 15.37 by 15.37 Å at 90° (2.36 nm²) that is 25 Å high.", "dft": "Plane-wave PAW DFT in our DFT code, with a cutoff of 510 eV (around which the plane waves fade out), the single k-point (0.25, 0.25), Gaussian smearing of 0.02 eV and a dipole correction. Each gas is one molecule in a box, at the same cutoff. Structures were converged on r²SCAN+rVV10's own forces, to 0.03 eV/Å unless a doubt says otherwise, by our optimiser, in which a learned potential only chooses the next point. Each energy is then a single point with a search for lower electronic states, magnetic ones included. The values in HSE06-D3(BJ), rev-vdW-DF2 and RPBE are such single points on r²SCAN+rVV10's structures, and not those methods' own minima or saddles. RPBE has no dispersion term, so can put a state that dispersion binds, as it does a large adsorbed molecule, far too high.", "search": "Paths were searched with the potential PET-MAD (PET-MAD-S 1.6, learned from r²SCAN without spin), with D3(BJ) added. From 1 choice of reacting atoms it relaxed 95 poses with the bonds half made, tried to climb from 1 of them to saddles, and drove the bonds from 10 other starts, and found 11 paths, repeats included. One of the lowest paths was then tried in DFT. Each saddle has a negative curvature in DFT, and was followed down on both sides. A lower path, or another reaction altogether, may exist.", "zero_point_terms": "They are harmonic, from the vibrations of 11 atoms at and around the reacting bonds, with all the others held. Each is for r²SCAN+rVV10's own states, and needn't suit a method whose value is between others.", "warnings": "The optimiser's points go through the program's interface for dynamics, which can warn of a trajectory's energy whenever the search jumps to an unrelated structure. A real change of electronic state at a given structure shows against its single point, and is then listed as a doubt."}, "known_errors": ["This sort of step missed our check against measurements. Against 6 measured barriers to the desorption of H₂ from Si, Ge and diamond, and of HCl and HBr from Ge, with zero-point terms added and the lowest of our mechanisms for each, r²SCAN+rVV10 was off by 0.33 eV on average (15% of their mean size), and too high in 4. On the same structures the error was 0.34 eV (15%) in HSE06-D3(BJ), 0.43 eV (19%) in rev-vdW-DF2, 0.49 eV (21%) in RPBE. Of 8 differences over 0.3 eV between those cases, r²SCAN+rVV10 had the right sign in 8, and was off by 0.63 eV (39%) on average. Most of the references rest on desorption peaks with an assumed prefactor, and are uncertain by about 15%. The largest misses, on diamond, are each for one mechanism. ", "In 94 random steps of this kind, a second search with two to four times the tries found a path more than 0.1 eV lower, or one with no barrier, in 6, where barriers averaged 1.0 eV. Six slower ones hadn't ended, and neither search can find a mechanism that wasn't among its routes.", "On our structures, mostly of non-metals, VASP's single points repeated 133 of r²SCAN+rVV10's barriers to 0.008 eV on average (1% of their mean size), and 159 reaction energies to 0.012 eV (1%). A finer k-mesh moved such values by under 0.01 eV on average (under 1%), and by 0.17 eV at most.", "Energies are electronic ones, extrapolated to no smearing, with no zero-point, thermal or entropy terms and no spin–orbit coupling. They hold for this slab and coverage, and the slab's size wasn't varied for this case."], "reacting_bonds": {"site_and_mechanism": "the two groups join and leave", "bonds_to_form": ["H159–H160"], "bonds_to_break": ["Si11–H159", "Si15–H160"]}, "outcome": "One saddle was found on the path.", "values": [{"quantity": "barrier", "definition": "The energy of the saddle less that of the surface before the step.", "eV": {"r²SCAN+rVV10": 1.64, "HSE06-D3(BJ)": 1.63, "rev-vdW-DF2": 1.5, "RPBE": 1.49}, "agreement": "The slab's 3 methods with dispersion span 0.14 eV, or 9% of r²SCAN+rVV10's value.", "zero_point_term_to_add_eV": {"r²SCAN+rVV10": -0.13}}, {"quantity": "reverse barrier", "definition": "The energy of the saddle less that of the path's end.", "eV": {"r²SCAN+rVV10": 0.35, "HSE06-D3(BJ)": 0.46, "rev-vdW-DF2": 0.37, "RPBE": 0.43}, "agreement": "The slab's 3 methods with dispersion span 0.11 eV, or 31% of r²SCAN+rVV10's value.", "zero_point_term_to_add_eV": {"r²SCAN+rVV10": -0.03}}, {"quantity": "reaction energy", "definition": "The energy of the products apart less that of the surface before the step. It's negative where the step releases energy. The surface after is the lowest of 3 relaxed forms.", "eV": {"r²SCAN+rVV10": 1.32, "HSE06-D3(BJ)": 1.24, "rev-vdW-DF2": 1.18, "RPBE": 1.01}, "agreement": "The slab's 3 methods with dispersion agree on the sign, and span 0.14 eV, or 11% of r²SCAN+rVV10's value. RPBE, without dispersion, has the same sign as r²SCAN+rVV10.", "zero_point_term_to_add_eV": {"r²SCAN+rVV10": -0.15}}, {"quantity": "reaction energy before anything leaves", "definition": "The energy of the path's end less that of the surface before the step.", "eV": {"r²SCAN+rVV10": 1.28, "HSE06-D3(BJ)": 1.17, "rev-vdW-DF2": 1.14, "RPBE": 1.06}, "agreement": "The slab's 3 methods with dispersion agree on the sign, and span 0.14 eV, or 11% of r²SCAN+rVV10's value. RPBE, without dispersion, has the same sign as r²SCAN+rVV10.", "zero_point_term_to_add_eV": {"r²SCAN+rVV10": -0.1}}, {"quantity": "desorption energy of what leaves", "definition": "The energy of the products apart less that of the path's end. It includes the surface's relaxation afterwards, and no barrier to it was searched for.", "eV": {"r²SCAN+rVV10": 0.04, "HSE06-D3(BJ)": 0.07, "rev-vdW-DF2": 0.04, "RPBE": -0.05}, "agreement": "The slab's 3 methods with dispersion agree on the sign, and span 0.03 eV. RPBE, without dispersion, has the opposite sign to r²SCAN+rVV10.", "zero_point_term_to_add_eV": {"r²SCAN+rVV10": -0.06}}], "rate_constants": {"about": "log₁₀ of rates in s⁻¹ over one saddle at one site, by harmonic transition-state theory. Each takes its method's energies, and r²SCAN+rVV10's quantum vibrations of the atoms that the zero-point terms cover, with those under 50 cm⁻¹ raised to that. The spread is that of the methods with dispersion. It isn't the whole error, since tunnelling, other paths, anharmonic motion and the other atoms' entropy are left out. None is given where a barrier is too low for the theory, or from a molecule that the method binds by under 3kT. They haven't been checked against measurements, and aren't rates of growth or etching.", "tables": [{"of": "From the surface before the step over the saddle.", "rates": [{"celsius": 400, "log10_per_second": {"r²SCAN+rVV10": 1.8, "HSE06-D3(BJ)": 1.8, "rev-vdW-DF2": 2.8, "RPBE": 2.9}, "spread_in_decades": 1.0}, {"celsius": 600, "log10_per_second": {"r²SCAN+rVV10": 4.4, "HSE06-D3(BJ)": 4.5, "rev-vdW-DF2": 5.2, "RPBE": 5.3}, "spread_in_decades": 0.8}, {"celsius": 800, "log10_per_second": {"r²SCAN+rVV10": 6.1, "HSE06-D3(BJ)": 6.2, "rev-vdW-DF2": 6.8, "RPBE": 6.8}, "spread_in_decades": 0.7}, {"celsius": 1000, "log10_per_second": {"r²SCAN+rVV10": 7.3, "HSE06-D3(BJ)": 7.3, "rev-vdW-DF2": 7.8, "RPBE": 7.9}, "spread_in_decades": 0.5}]}]}, "notes": ["HSE06-D3(BJ)'s values are less sure, since the program warned of the surface before the step and the saddle (gap may close, dispersion reference change)."], "states": {"about": "All of these are r²SCAN+rVV10's, unless a key names another method. An atom's number is its place in the cell, and a bonded neighbour is any atom within about 1.3 times the sum of the covalent radii, which at a saddle can be a mere contact. Energies count from the surface before the step, with any arriving gas far away. An imaginary wavenumber is from DFT's curvature along a direction that the optimiser's model gave, so its size is a lower limit. Stiff vibrations are the harmonic ones above 1300 cm⁻¹, of the atoms around the reacting bonds alone. Bader's charges are left out where their basins were doubtful, and on a slab with covalent bonds between like atoms, where their signs can mislead. Löwdin's are on another scale, and are too positive by the electrons that their orbitals miss, as their mean shows. Atoms' moments are Hirshfeld's. A slab's gap and edges are those of the whole thin slab at its k-points, surface states and underside included, so they aren't the material's own. Those points omit Γ, so they can overstate even the slab's gap, and serve only to compare states. Where a molecule has no bound empty level, its LUMO is a state of its box. The dipole is the whole cell's, and is positive where its positive end is on top.", "in_order": [{"state": "the surface before the step", "is": "a minimum", "energy_eV": 0.0, "lengths_Å": {"H159–H160": 3.9, "Si11–H159": 1.49, "Si15–H160": 1.49}, "stiff_vibrations_per_cm": [2153, 2155, 2160, 2168], "bonded_neighbours_Å": {"Si11": "H159 1.49, Si27 2.33, Si12 2.37, As23 2.44", "Si15": "H160 1.49, Si27 2.35, Si31 2.35, Si16 2.40", "H159": "Si11 1.49", "H160": "Si15 1.49"}, "loewdin_charges_e": {"Si11": 0.2, "Si15": 0.15, "H159": -0.04, "H160": -0.05, "mean of all atoms": 0.04}, "moments_muB": {"cell": 1.0}, "gap_eV": {"r²SCAN+rVV10": 0.19, "HSE06-D3(BJ)": 0.35}, "band_edges_from_the_vacuum_eV": {"r²SCAN+rVV10": {"highest_filled": -3.64, "lowest_empty": -3.44}, "HSE06-D3(BJ)": {"highest_filled": -3.59, "lowest_empty": -3.24}}, "dipole_e_Å": 0.25}, {"state": "the path's start", "is": "a minimum", "energy_eV": 0.0, "lengths_Å": {"H159–H160": 3.89, "Si11–H159": 1.49, "Si15–H160": 1.49}}, {"state": "the saddle", "is": "a saddle", "energy_eV": 1.64, "lengths_Å": {"H159–H160": 0.95, "Si11–H159": 1.85, "Si15–H160": 1.85}, "angles_deg": {"Si11–H159–H160": 133, "Si15–H160–H159": 137}, "imaginary_wavenumber_per_cm": 616, "stiff_vibrations_per_cm": [1397, 2150, 2153], "bonded_neighbours_Å": {"Si11": "H159 1.85, Si27 2.37, Si12 2.42, As23 2.58", "Si15": "H160 1.85, Si27 2.35, Si31 2.39, Si16 2.40", "H159": "H160 0.95, Si11 1.85", "H160": "H159 0.95, Si15 1.85"}, "loewdin_charges_e": {"Si11": 0.0, "Si15": -0.01, "H159": -0.01, "H160": 0.02, "mean of all atoms": 0.04}, "moments_muB": {"cell": 1.0, "Si11": 0.29, "Si15": 0.23}, "gap_eV": {"r²SCAN+rVV10": 0.65, "HSE06-D3(BJ)": 0.92}, "dipole_e_Å": 0.1}, {"state": "the path's end", "is": "a minimum", "energy_eV": 1.28, "lengths_Å": {"H159–H160": 0.74, "Si11–H159": 3.21, "Si15–H160": 3.42}, "stiff_vibrations_per_cm": [2144, 2159, 4375], "bonded_neighbours_Å": {"Si11": "Si27 2.41, Si12 2.46, As23 2.47", "Si15": "Si31 2.35, Si27 2.36, Si16 2.40", "H159": "H160 0.74", "H160": "H159 0.74"}, "loewdin_charges_e": {"Si11": -0.14, "Si15": 0.02, "H159": 0.04, "H160": 0.03, "mean of all atoms": 0.04}, "moments_muB": {"cell": 1.0, "Si15": 0.58}, "gap_eV": {"r²SCAN+rVV10": 1.05, "HSE06-D3(BJ)": 1.38}, "dipole_e_Å": 0.04}, {"state": "the surface after the step", "is": "a minimum", "stiff_vibrations_per_cm": [2142, 2159], "bonded_neighbours_Å": {"Si11": "Si27 2.41, Si12 2.46, As23 2.47", "Si15": "Si31 2.35, Si27 2.35, Si16 2.40"}, "loewdin_charges_e": {"Si11": -0.13, "Si15": 0.02, "mean of all atoms": 0.04}, "moments_muB": {"cell": 1.0, "Si15": 0.59}, "gap_eV": {"r²SCAN+rVV10": 1.05, "HSE06-D3(BJ)": 1.38}, "band_edges_from_the_vacuum_eV": {"r²SCAN+rVV10": {"highest_filled": -4.92, "lowest_empty": -3.87}, "HSE06-D3(BJ)": {"highest_filled": -5.1, "lowest_empty": -3.72}}, "dipole_e_Å": 0.03}, {"state": "the leaving gas", "is": "a molecule of H₂", "lengths_Å": {"H159–H160": 0.74}, "stiff_vibrations_per_cm": [4430], "bonded_neighbours_Å": {"H159": "H160 0.74", "H160": "H159 0.74"}, "loewdin_charges_e": {"H159": 0.04, "H160": 0.04, "mean of all atoms": 0.04}, "homo_lumo_gap_eV": {"r²SCAN+rVV10": 10.91, "HSE06-D3(BJ)": 11.49}}]}, "structures": {"about": "Positions in Å of the reacting groups and the atoms that hold them, with the vacuum along +z. The slab is periodic in its plane, so two bonded atoms may be printed a cell apart. The minima and saddles are r²SCAN+rVV10's.", "the path's start": "Si11 8.50 7.77 15.02; Si12 10.87 7.71 15.00; Si15 8.42 11.53 14.99; Si16 10.82 11.53 14.99; As23 7.79 5.77 13.81; Si27 7.81 9.62 13.77; Si31 7.80 13.45 13.77; H159 7.90 7.63 16.37; H160 7.87 11.52 16.38", "the saddle": "Si11 8.39 7.89 15.27; Si12 10.79 7.74 15.01; Si15 8.40 11.45 15.05; Si16 10.80 11.52 14.98; As23 7.79 5.87 13.80; Si27 7.83 9.60 13.72; Si31 7.79 13.42 13.84; H159 8.32 9.26 16.51; H160 8.28 10.21 16.42", "the path's end": "Si11 8.25 7.68 15.33; Si12 10.69 7.70 15.02; Si15 8.41 11.49 14.93; Si16 10.81 11.53 14.98; As23 7.82 5.84 13.74; Si27 7.81 9.50 13.83; Si31 7.79 13.44 13.77; H159 9.41 9.32 17.84; H160 9.59 10.04 17.79"}, "run_times": ["relaxations with the learned potential PET-MAD and D3(BJ) (160 atoms): 23 s on 8 vCPUs (Intel Xeon).", "search for the step's paths with the learned potential PET-MAD and D3(BJ) (160 atoms): 1,027 s on 16 vCPUs (AMD EPYC).", "r²SCAN+rVV10 relaxation in our DFT code, with the learned potential PET-MAD choosing the steps, 8 runs (158 to 162 atoms): 212 to 653 s each on 16 vCPUs (AMD EPYC, Intel Xeon).", "r²SCAN+rVV10 single point in our DFT code, with a search for lower electronic states, 9 runs (158 to 160 atoms): 229 to 741 s each on 16 vCPUs (AMD EPYC, Intel Xeon).", "r²SCAN+rVV10 search for saddles and their ends in our DFT code, with the learned potential PET-MAD choosing the steps (160 atoms): 1,977 s on 16 vCPUs (AMD EPYC).", "r²SCAN+rVV10 relaxation of a molecule in our DFT code, with the learned potential PET-MAD choosing the steps (2 atoms): 26 s on 8 vCPUs (AMD EPYC).", "r²SCAN+rVV10 single point of a molecule in our DFT code, with a search for lower electronic states (2 atoms): 85 s on 8 vCPUs (Intel Xeon).", "rev-vdW-DF2 single point of a molecule in our DFT code, with a search for lower electronic states (2 atoms): 18 s on 8 vCPUs (AMD EPYC).", "RPBE single point of a molecule in our DFT code, with a search for lower electronic states (2 atoms): 11 s on 8 vCPUs (AMD EPYC).", "HSE06-D3(BJ) single point of a molecule in our DFT code, with a search for lower electronic states (2 atoms): 16 s on 8 vCPUs (AMD EPYC).", "rev-vdW-DF2 single point in our DFT code, with a search for lower electronic states (160 atoms): 328 s on 16 vCPUs (AMD EPYC).", "RPBE single point in our DFT code, with a search for lower electronic states (160 atoms): 249 s on 16 vCPUs (AMD EPYC).", "HSE06-D3(BJ) single point in our DFT code, with a search for lower electronic states (160 atoms): 27 s on one H200.", "rev-vdW-DF2 single points on 3 structures in our DFT code, with a search for lower electronic states (160 atoms): 528 s on 16 vCPUs (AMD EPYC).", "RPBE single points on 3 structures in our DFT code, with a search for lower electronic states (160 atoms): 407 s on 16 vCPUs (AMD EPYC).", "HSE06-D3(BJ) single points on 3 structures in our DFT code, with a search for lower electronic states (160 atoms): 61 s on one H200.", "r²SCAN+rVV10 force constants by finite differences in our DFT code, 4 runs (158 to 160 atoms): 2,159 to 3,977 s each on 16 vCPUs (AMD EPYC, Intel Xeon).", "r²SCAN+rVV10 force constants by finite differences in our DFT code (2 atoms): 41 s on 8 vCPUs (Intel Xeon)."]}